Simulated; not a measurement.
{"formula": "Sc2FeCu", "space_group": "P4/mmm", "property": "electric field gradients and quadrupole couplings", "method": {"name": "r²SCAN", "program": "dft", "known_error": "In our tests on 74 crystals, none a known magnet or with a U, 83 quadrupole couplings lay typically 10% from the measured ones, but small ones can be far off, and in four salts with nearly degenerate d orbitals Fe's Mössbauer splittings were mostly 1.6 to 3 times too large."}, "notes": ["The gradients are for atoms at rest. Vzz is the tensor's principal value of largest size. A coupling is the size of eQVzz/h, for the isotope's tabulated quadrupole moment Q (Stone, IAEA, INDC(NDS)-0833, 2021).", "The gradients are those of the magnetic state, whose order, uneven filling of the orbitals or slight distortion can give a site a gradient or an asymmetry that the structure's symmetry forbids. Where it makes a site's atoms differ, the largest is given. An NQR line leaves out the hyperfine field of that order, which would split it.", "The remaining notes are on the crystal's structure and ground state.", "r²SCAN puts the magnetic metals Cr, Fe and Co too low in energy beside many of their compounds, so one that has been made can seem unstable, most of all where that element is among its competing phases.", "r²SCAN can give a metal moments that are too large, or that the real one lacks, and can choose the wrong order."], "caution": "Some of these results are doubtful; see the notes after them.", "structure": {"cell": {"a": 3.194, "c": 6.588}, "sites": [["Sc", "2g", 0, 0, 0.2446], ["Fe", "1c", 0.5, 0.5, 0], ["Cu", "1d", 0.5, 0.5, 0.5]], "relaxed_in": "r²SCAN", "starting_structure": "a calculated one from the Alexandria database"}, "values": {"sites": {"Sc": {"Vzz_1e21_V_per_m2": -0.04, "asymmetry": 0.0, "isotope": "45Sc", "quadrupole_coupling_size_MHz": 0.22, "highest_NQR_line_MHz": 0.047}, "Fe": {"Vzz_1e21_V_per_m2": -3.94, "asymmetry": 0.0}, "Cu": {"Vzz_1e21_V_per_m2": -2.2, "asymmetry": 0.0, "Vzz_axis": "along c", "isotope": "63Cu", "quadrupole_coupling_size_MHz": 11.7, "highest_NQR_line_MHz": 5.86}}}, "ground_state": {"method": "r²SCAN", "program": "dft", "energy_above_hull_meV_per_atom": 112, "magnetic_order": "ferromagnetic"}, "notes_on_the_results": {"notes": ["By Löwdin's projections, Cu's d orbitals hold 9.70 electrons, and dxy + dx²−y² − (dxz + dyz)/2 − dz² is +0.01, with z along the axis of Vzz. These counts move charge from anions to cations, so they compare only between sites with like neighbours, and to about 0.03 electron. A positive imbalance makes Vzz more positive, but uneven p orbitals, which aren't counted, often outweigh it.", "At Sc and Fe, a coarser mesh of k-points may change the gradient by up to a quarter, or by 0.04 × 10²¹ V/m² where it is small."]}, "run_times": {"this_property": ["r²SCAN single point with electric field gradients, 2 runs (4 atoms, spin-polarised): 44 s (5,776 k-points) and 93 s (14,872 k-points) on 16 vCPUs (AMD EPYC).", "r²SCAN single point (4 atoms, 3,150 k-points, spin-polarised): 84 s on 4 vCPUs (AMD EPYC).", "Together these used 42 vCPU-minutes."]}}